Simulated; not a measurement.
{"formula": "GeNb2O6", "space_group": "Cc", "property": "spin–orbit splittings at the band edges", "method": {"name": "r²SCAN with spin–orbit coupling", "program": "dft", "known_error": "In our tests on 11 semiconductors with no atom heavier than tellurium, r²SCAN's split-off energies were typically 5% under the measured ones (in Carrier and Wei, arXiv:cond-mat/0403409), while its gaps are usually too narrow, and its spin splittings have had only one test against measurement (Sakano et al., arXiv:1205.3005)."}, "notes": ["The bands, and so the gap, were made self-consistent with spin–orbit coupling, with no atom moved.", "Coordinates of k are in the reciprocal axes of the conventional cell.", "The remaining notes are on the crystal's structure and ground state.", "The gap in r²SCAN is typically 20 to 30% too narrow, by our tests."], "structure": {"cell": {"a": 16.863, "b": 4.877, "c": 5.574, "beta": 90}, "sites": [["Ge", "4a", 0, 0.1894, 0], ["Nb", "4a", 0.1627, 0.2457, 0.3804], ["Nb", "4a", 0.3255, 0.2567, 0.0233], ["O", "4a", 0.0599, 0.0771, 0.2945], ["O", "4a", 0.1321, 0.4588, 0.6308], ["O", "4a", 0.2084, 0.0611, 0.0457], ["O", "4a", 0.2714, 0.4372, 0.3423], ["O", "4a", 0.3483, 0.0415, 0.7599], ["O", "4a", 0.4214, 0.4251, 0.0756]], "relaxed_in": "r²SCAN", "starting_structure": "a guess, made by putting other elements into another crystal's structure, and relaxing or resizing it with learned potentials"}, "values": {"r²SCAN_gap_without_the_coupling_eV": 2.08, "r²SCAN_gap_with_the_coupling_eV": 2.07, "valence_top_at": "near k = (1, 0.02, 0)", "conduction_bottom_at": "near k = (0.94, 0.25, −0.12)", "valence_spin_splitting_meV": 0, "valence_spin_splitting_coefficient_α_eV_Å": "under 0.05", "conduction_spin_splitting_meV": 22}, "ground_state": {"method": "r²SCAN", "program": "dft", "energy_above_hull_meV_per_atom": 17, "magnetic_order": "none"}, "notes_on_the_results": {"notes": ["Without the coupling, neither edge is a threefold level that lies clear of the other bands, so no split-off energy is given.", "Spins at the valence edge: the band's two branches lie within 1 meV of each other. Near the zone-boundary point k = (1, 0, 0) they have no splitting that is linear in k, or one with a coefficient under 0.05 eV Å.", "Spins at the conduction edge: the band's two branches lie 22 meV apart. The edge is a valley away from the k-points at which time reversal makes them meet, so it has no Rashba coefficient. Of such points the band comes nearest to the edge at the zone-boundary point k = (1, 0, 0), 50 meV higher, near which its branches part by 2αk, with α of 0.07 eV Å along [0 1 0] and next to nothing across it."]}, "run_times": {"this_property": ["r²SCAN+SOC single point with band energies (18 atoms, 36 k-points, with a search for the band edges): 4.9 min on 16 vCPUs (AMD EPYC)."]}}